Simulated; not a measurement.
{"formula": "Ag3Ga6Al", "space_group": "P-3m1", "property": "Bader charges", "method": {"name": "r²SCAN, with Bader's analysis of the density", "program": "our DFT code", "known_error": "In our tests on over 100 crystals, our DFT code's and VASP's mean charges of an element differed by 0.01 e in the median, and by about 0.3 e at most, in perchlorates, where our DFT code's match a calculation with all the electrons."}, "notes": ["Sites are numbered by element in the order of the structure's list, and are given only where an element's atoms differ by 0.05 e or more.", "A Bader charge is not an oxidation state: in a salt it's usually smaller, and in an alloy it also counts how the atoms share the space.", "Our own script averages the atoms' charges, and gives any maximum of the density on a bond between two like atoms of a non-metal or metalloid to those atoms.", "Electrons between the atoms, as in an electride, count as an atom's unless the density has a maximum there."], "structure": {"cell": {"a": 3.056, "c": 21.154}, "sites": [["Ag", "1a", 0, 0, 0], ["Ag", "2c", 0, 0, 0.3009], ["Ga", "2d", "1/3", "2/3", 0.1004], ["Ga", "2d", "1/3", "2/3", 0.4019], ["Ga", "2d", "1/3", "2/3", 0.7996], ["Al", "1b", 0, 0, 0.5]], "relaxed_in": "r²SCAN", "starting_structure": "a calculated one from the Alexandria database"}, "values": {"mean_charges_e": {"Ag": -0.16, "Ga": -0.07, "Al": 0.9}, "charges_of_unlike_sites_e": {"Ga1": 0.09, "Ga2": -0.39, "Ga3": 0.09}, "mean_basin_volumes_Å3": {"Ag": 18.2, "Ga": 17.4, "Al": 12.4}}, "ground_state": {"method": "r²SCAN", "program": "our DFT code", "energy_above_hull_meV_per_atom": 85, "magnetic_order": "none"}, "run_times": {"this_property": ["Our DFT code, r²SCAN single point with Bader charges (10 atoms, 768 k-points): 19 s on 4 vCPUs (AMD EPYC)."]}}